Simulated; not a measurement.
{"step": "CCCHCO* → CHCO* + C2*", "face": "Mo(110)", "about": "Part of a network of reactions for the thermal atomic layer deposition of Mo on itself. The slab was cut from the crystal at rev-vdW-DF2's lattice (a = 3.149 Å), and is 6.7 Å thick, with its lowest 50% of atoms held. In rev-vdW-DF2's tests of this slab with Cl, CO and an adatom, a finer k-mesh than the energies' moved an energy of adsorption by up to 0.03 eV (1.5%), a wider cell (where the site was the same) by 0.02 eV (0.8%), and more held layers by 0.02 eV (0.9%), where the percentages are of those energies' mean size. ", "method": "Plane-wave PAW DFT in our DFT code. rev-vdW-DF2 made the structures and vibrations, from starts that learned potentials proposed, and r²SCAN+rVV10, optB88-vdW and RPBE are single points on those structures. optB88-vdW is close kin to rev-vdW-DF2, so their agreement shows little, and RPBE has no dispersion, so it binds large fragments too weakly. A star marks what is adsorbed. Each fragment is alone in its cell on a clean face, where a film that grows is crowded and rough. Energies are electronic, with no zero-point energy unless they say so. The slab is Mo64, with its lowest 32 atoms held, in a cell of 1.12 nm² by 22.5 Å, with a dipole correction. Its k-mesh is 2×2 shifted for structures and 3×3 for energies, which are extrapolated from a Gaussian smearing of 0.2 eV. Each energy had a search for lower electronic states. rev-vdW-DF2's also tested for a magnet, and the other methods have spin only where it found one. Wavenumbers are with the slab held still, so by the reduced mass the stretch of a bond to one of its atoms is too low, by up to about half where that atom is much the lighter. Reactants and products are each at their lowest found, and apart, from runs that aren't among those timed here. Atoms count as bonded within 1.22 times the sum of their covalent radii plus 0.1 Å, and hollows of different stacking aren't told apart.", "search": "The learned potential PET-MAD began 18 scans and 40 guesses with the bonds half made, and refined the lowest, which it also tried at 24 other places. Another learned potential climbed from 32 copies of the lowest tops. DFT tried 1 of the lowest paths, and a lower one may exist. Moves between sites and conformers are taken to be faster than the step. One calculator jumped between all these structures, which is the likely cause of any warning on its trajectory's energy.", "known_errors": ["Against 15 barriers of small molecules on Ru, Rh, Ir and NiAl, derived from measurements (three are those of functionals that match molecular beams, one of them RPBE), the mean absolute error was 0.41 eV (46% of the mean size) in rev-vdW-DF2, 0.50 (55%) in r²SCAN+rVV10, 0.35 (39%) in optB88-vdW and 0.16 (18%) in RPBE. On average rev-vdW-DF2 put the 7 from the gas 0.56 eV (77%) too low, the 5 splittings on the surface 0.29 eV (31%) too low and the 3 recombinations 0.28 eV (22%) too high. In rev-vdW-DF2, 29 differences between them of over 0.2 eV (0.87 on average) were 58% off, and 86% had the right sign. So rev-vdW-DF2 missed our pass mark (0.2 eV and 25%, with differences under 50% off and 85% right in sign). RPBE met it. Trends between faces are barely tested. No measured case had a halogen, a precursor or a large ligand, or was on Mo or a silicide.", "A random 162 steps were searched again on PET-MAD alone, about three times as hard and from another seed. In rev-vdW-DF2 its top was over 0.1 eV lower (about 14% of a typical barrier) in 24, and that much higher in 11. Only 10 of the lower ones were converged saddles that lead to the products, and those were at most 0.5 eV lower.", "As a test of the program alone, VASP made r²SCAN+rVV10 single points on the same structures for 1099 steps of smaller fragments without spin. Its barriers differed from our DFT code's by a mean 0.004 eV (0.6% of their mean size), and by at most 0.03."], "outcome": "The top is a saddle that was converged on DFT's forces, with a negative curvature along its mode. DFT relaxations from its two sides gave the structures before and after it. Those could stop at 0.05 eV/Å, so either may be a shelf and no true minimum.", "top_above_the_reactants_eV": {"rev-vdW-DF2": 0.77, "r²SCAN+rVV10": 0.8, "optB88-vdW": 0.81, "RPBE": 0.75, "range": "0.06 eV, 8% of their mean size (0.04 eV without RPBE)"}, "reaction_energy_eV": {"rev-vdW-DF2": -0.62, "r²SCAN+rVV10": -0.71, "optB88-vdW": -0.63, "RPBE": -0.71, "range": "0.09 eV, 13% of their mean size (0.09 eV without RPBE)", "signs": "agree"}, "rates": {"about": "By transition-state theory, at kT/h over the highest in free energy of the top and the two sides, with no tunnelling, diffusion or count of equivalent paths. Where two fragments meet, a constant is per site, and is to be multiplied by both coverages. The adsorbate's atoms vibrate harmonically on a rigid slab, with imaginary modes and those under 50 cm⁻¹ raised to that, which understates the entropy of what is loosely bound.", "°C": [200, 300, 400], "forward": {"rev-vdW-DF2_zero_point_change_to_the_top_eV": -0.07, "rev-vdW-DF2_prefactor_over_the_top_at_300_°C_per_s": "9.6e+12", "log10_rate_constant_per_s": {"rev-vdW-DF2": [5.5, 6.8, 7.8], "r²SCAN+rVV10": [5.1, 6.5, 7.5], "optB88-vdW": [5.0, 6.5, 7.5], "RPBE": [5.7, 7.0, 7.9], "range": [0.7, 0.5, 0.4], "range_without_RPBE": [0.5, 0.3, 0.3]}}, "backward": {"rev-vdW-DF2_zero_point_change_to_the_top_eV": -0.02, "rev-vdW-DF2_prefactor_over_the_top_at_300_°C_per_s": "6.2e+12", "log10_rate_constant_per_s": {"rev-vdW-DF2": [-1.9, 0.7, 2.5], "r²SCAN+rVV10": [-3.2, -0.4, 1.6], "optB88-vdW": [-2.4, 0.3, 2.2], "RPBE": [-2.7, 0.1, 2.0], "range": [1.3, 1.1, 0.9], "range_without_RPBE": [1.3, 1.1, 0.9]}}}, "in_rev-vdW-DF2": {"apart": {"CCCHCO*": "C to 3 Mo (×3); C to 1 Mo; O to 2 Mo", "CHCO*": "C to 3 Mo (×2); O to 1 Mo", "C2*": "C to 3 Mo (×2)"}, "along_the_path": {"before": {"eV_against_the_top_on_the_structures_mesh": -0.23, "parting_C2–C3_Å": 1.47, "bonded": "C to 3 Mo (×3); C to 2 Mo; O to 1 Mo"}, "top": {"eV_against_the_top_on_the_structures_mesh": 0.0, "parting_C2–C3_Å": 1.82, "bonded": "C to 3 Mo (×4); O to 1 Mo"}, "after": {"eV_against_the_top_on_the_structures_mesh": -0.31, "parting_C2–C3_Å": 2.44, "bonded": "C to 3 Mo (×4); O to 1 Mo"}}, "at_the_top": {"bonds_to_the_slab_Å": {"C1–Mo(s)": [2.06, 2.19, 2.21], "C2–Mo(s)": [2.12, 2.24, 2.26], "C3–Mo(s)": [2.25, 2.44, 2.46], "C5–Mo(s)": [2.14, 2.19, 2.35], "O6–Mo(s)": [2.17]}, "own_bonds_Å": {"C1–C2": 1.36, "C2–C3": 1.82, "C3–H4": 1.1, "C3–C5": 1.45, "C5–O6": 1.3}, "bader_charge_e": -2.44, "bader_charges_e": {"C1": -0.71, "C2": -0.59, "C3": -0.37, "H4": 0.1, "C5": 0.15, "O6": -1.03}, "work_function_eV": {"clean": 4.84, "with_it": 4.95}, "d_band_centre_of_the_bonded_atoms_when_clean_eV": -0.21, "largest_move_of_a_slab_atom_Å": 0.18, "wavenumbers_cm-1": "312i 166 256 287 296 340 410 416 453 476 556 609 844 936 1098 1292 1319 3003", "structure_Å": "C1 0.00 0.00 1.38; C2 1.12 -0.78 1.45; C3 2.72 0.03 1.74; H4 2.54 0.32 2.78; C5 3.97 -0.66 1.50; O6 4.76 -1.41 2.23; Mo(s) 1.51 1.00 0.11; Mo(s) -0.35 -1.70 0.03; Mo(s) -1.30 0.95 0.10; Mo(s) 2.43 -1.78 0.12; Mo(s) 4.24 0.92 0.02; Mo(s) 5.22 -1.74 0.13"}}, "run_times": ["a search for a fragment's poses with the learned potential PET-MAD (70 atoms): 336 s on 16 vCPUs (AMD EPYC).", "a search for a step's saddles with the learned potential PET-MAD (70 atoms): 226 s on 16 vCPUs (AMD EPYC).", "rev-vdW-DF2 search for a saddle and its ends in our DFT code, with the learned potential PET-MAD choosing the steps (70 atoms): 391 s on 16 vCPUs (AMD EPYC).", "rev-vdW-DF2 relaxation of a slab in our DFT code (64 atoms): 29 s on 16 vCPUs (AMD EPYC).", "rev-vdW-DF2 single point on a slab in our DFT code, with a search for lower electronic states, 3 runs (64 to 70 atoms): 19 to 348 s each on 16 vCPUs (AMD EPYC).", "r²SCAN+rVV10 single point on a slab in our DFT code, with a search for lower electronic states, 2 runs (64 to 70 atoms): 123 to 153 s each on 16 vCPUs (AMD EPYC).", "optB88-vdW single point on a slab in our DFT code, with a search for lower electronic states, 2 runs (64 to 70 atoms): 37 to 65 s each on 16 vCPUs (AMD EPYC, Intel Xeon).", "RPBE single point on a slab in our DFT code, with a search for lower electronic states, 2 runs (64 to 70 atoms): 32 to 50 s each on 16 vCPUs (AMD EPYC).", "searches for saddles and their ends with a learned potential, and not DFT (70 atoms): 10 s on one shared H100.", "rev-vdW-DF2 force constants of an adsorbate by finite differences in our DFT code (70 atoms): 682 s on 16 vCPUs (AMD EPYC)."]}